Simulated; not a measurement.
{"formula": "Rb2Na3InI6", "space_group": "C2/m", "property": "relaxed structure and formation energy", "method": {"name": "r²SCAN+rVV10", "program": "our DFT code"}, "notes": ["A learned potential took the relaxation's first steps, and DFT finished it. No distortion of lower symmetry was looked for, except any that an order of spins or orbitals brings, so the crystal may be unstable against one.", "The values with spin–orbit coupling rest on a further run, with no atom moved. All the others leave it out. In our tests on six compounds, our DFT code and VASP differed by 0.01 eV per atom on average in the coupling's effect on the formation energy.", "The hull is built from a list of measured and predicted phases of these elements, in the same method. Most of those were relaxed by a learned potential and then loosely by DFT, which in a few left the potential's cell as it was.", "A label such as Na1 counts that element's sites, in the structure's order.", "The formation energy is relative to bcc Rb, bcc Na, fcc In and solid I₂.", "Our list of phases has no other structure of this formula, so none was compared.", "The gap of a halide in r²SCAN+rVV10 is typically 25 to 35% too narrow, by our tests."], "structure": {"cell": {"a": 21.113, "b": 4.734, "c": 9.725, "beta": 105.69}, "sites": [["Rb", "4i", 0.335, 0, 0.172], ["Na", "2a", 0, 0, 0], ["Na", "4i", 0.3328, 0, 0.6675], ["In", "2c", 0, 0, 0.5], ["I", "4i", 0.1587, 0, 0.1012], ["I", "4i", 0.1715, 0, 0.5585], ["I", "4i", 0.491, 0, 0.7601]], "relaxed_in": "r²SCAN+rVV10", "before_relaxation": {"source": "a calculated one from the Alexandria database", "space_group": "C2/m", "cell": {"a": 21.497, "b": 4.857, "c": 9.884, "beta": 104.77}, "sites": [["Rb", "4i", 0.3345, 0, 0.1715], ["Na", "2a", 0, 0, 0], ["Na", "4i", 0.3337, 0, 0.667], ["In", "2c", 0, 0, 0.5], ["I", "4i", 0.1584, 0, 0.1012], ["I", "4i", 0.1711, 0, 0.5588], ["I", "4i", 0.4917, 0, 0.7589]]}}, "values": {"formation_energy_eV_per_atom": -1.365, "energy_above_hull_meV_per_atom": 28, "cohesive_energy_eV_per_atom": 2.73, "band_gap_eV": 3.08, "gap_is_direct": false, "least_direct_gap_eV": 3.18, "density_g_per_cm3": 3.96, "volume_Å3_per_atom": 38.99, "magnetic_order": "none", "formation_energy_with_spin_orbit_eV_per_atom": -1.351, "band_gap_with_spin_orbit_eV": 3.0, "least_direct_gap_with_spin_orbit_eV": 3.08, "dimensions_of_bonding": 3, "is_polar": false, "nearest_neighbours_Å": {"Na–I": 3.22, "In–I": 3.51, "Rb–I": 3.55}, "neighbours": {"Rb": "6 I at 3.55 to 3.60 Å [RbI₆ octahedron, angles 83 to 97°]", "Na1": "6 I (2 at 3.23 and 4 at 3.29 Å) [NaI₆ octahedron, angles 86 to 94°]", "Na2": "6 I (3 at 3.22, 2 at 3.24 and 1 at 3.28 Å) [NaI₆ octahedron, angles 86 to 95°]", "In": "6 I at 3.51 Å [InI₆ octahedron, angles 82 to 98°]", "I1": "3 Na (1 at 3.23 and 2 at 3.24 Å) and 3 Rb (2 at 3.59 and 1 at 3.60 Å)", "I2": "3 Na (2 at 3.22 and 1 at 3.28 Å), 1 In at 3.51 Å and 2 Rb at 3.56 Å", "I3": "3 Na (1 at 3.22 and 2 at 3.29 Å), 2 In at 3.51 Å and 1 Rb at 3.55 Å"}, "lowest_mixture_of_other_formulas": [{"formula": "NaI", "space_group": "Fm-3m", "share_of_atoms": 0.5, "formation_energy_eV_per_atom": -1.472, "structure_is_from": "the Materials Project"}, {"formula": "RbI", "space_group": "Fm-3m", "share_of_atoms": 0.333, "formation_energy_eV_per_atom": -1.71, "structure_is_from": "the Materials Project"}, {"formula": "InI", "space_group": "Cmcm", "share_of_atoms": 0.167, "formation_energy_eV_per_atom": -0.522, "structure_is_from": "the Materials Project"}], "energy_above_that_mixture_meV_per_atom": 28}, "notes_on_the_results": {"notes": ["Through its 6 I, Na1 shares edges with 6 Na and 2 In, and corners with 4 In. Through its 6 I, Na2 shares edges with 6 Na and 2 In, and a corner with 1 In. Through its 6 I, In shares edges with 6 Na and 2 In, and corners with 6 Na. That count leaves out Rb.", "No moments survive from a start with parallel spins.", "The band gap is indirect, from a point near k = (1, 0.14, −0.5) to the zone-boundary point k = (0.5, 0.5, 0). The least direct gap lies at the zone-boundary point k = (1, 0, −0.5). Here k is in the reciprocal axes of the conventional cell."], "on_the_method": {"known_error": "On compounds with a large volume per atom in our tests, it missed measured formation enthalpies by 0.06 eV per atom and volumes by 1.7% on average. Its competing phases and elements may have used any of our builds. Put on one zero, their energies agreed within 0.13 meV per atom in nine of ten, but about one magnetic run in fifty ended in another state."}}, "run_times": {"relaxation_and_ground_state": ["The learned potential PET-MAD, first guess at the structure, which DFT may not use (12 atoms): 11 s on 4 vCPUs (AMD EPYC).", "Our DFT code, r²SCAN+rVV10 single point, 2 runs (12 atoms): 21 s (15 k-points) and 24 s (24 k-points, spin-polarised) on 4 vCPUs (Intel Xeon).", "Our DFT code, r²SCAN+rVV10 relaxation, 2 runs (12 atoms): 6 s (24 k-points, 5 steps) and 19 s (96 k-points, 2 steps) on 16 vCPUs.", "Our DFT code, r²SCAN+rVV10 single point with band energies, 3 runs (12 atoms, 24 k-points): from 5 s (bands at 30 k-points) to 25 s (bands at 74 k-points) on 16 vCPUs, summing to 46 s.", "Our DFT code, r²SCAN+rVV10+SOC single point with band energies (12 atoms, 15 k-points, bands at 10 k-points): 15 s on 16 vCPUs (Intel Xeon).", "Together these used 27 vCPU-minutes."]}}